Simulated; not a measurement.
{"material": "amorphous Sb₃₈As₂₀Te₄₂", "nominal_atomic_percent": {"As": 20.0, "Sb": 38.0, "Te": 42.0}, "how_its_cells_were_made": "A learned potential (a NEP) cooled 6 melts of about 100 atoms (starting temperature 1200 K) at 0.7 to 6.3 K/ps, under 0.3 GPa, and another, PET-MAD, annealed them. VASP, in r²SCAN+rVV10 without spin, then relaxed each glass's atoms and volume at 0 K. The melts were cooled under a load, which was chosen to bring six trial glasses near their measured densities. So fast a quench leaves more disorder than a real glass has, and the composition may really crystallise or unmix.", "cell": "Number 6 of 6. One cell's values scatter about the glass's.", "atoms_in_the_cell": {"As": 20, "Sb": 38, "Te": 42}, "structure": {"method": "A learned potential's quench, last relaxed in r²SCAN+rVV10 by our DFT code.", "cubic_cell_side_angstrom": 14.849, "positions_angstrom": {"As": [[7.34, 4.52, 9.99], [12.19, 9.6, 6.13], [9.59, 0.2, 4.29], [11.93, 9.46, 8.6], [13.57, 4.5, 11.37], [11.94, 13.08, 1.84], [12.81, 2.19, 11.12], [12.67, 11.03, 3.02], [10.97, 6.35, 6.43], [4.91, 6.81, 0.65], [5.86, 10.68, 0.11], [5.67, 2.75, 6.87], [7.05, 14.83, 4.27], [1.03, 9.41, 4.2], [12.57, 12.04, 6.11], [0.2, 10.83, 14.74], [10.52, 2.29, 10.34], [6.61, 2.38, 4.63], [9.53, 13.27, 2.59], [14.49, 8.72, 6.13]], "Sb": [[6.52, 13.55, 6.6], [3.89, 0.14, 6.64], [12.03, 12.74, 13.26], [13.34, 1.94, 13.93], [7.32, 5.84, 4.18], [5.2, 11.7, 4.85], [8.08, 2.91, 8.02], [3.6, 13.98, 0.2], [5.81, 10.53, 8.96], [8.98, 7.93, 5.39], [10.79, 5.7, 12.11], [9.33, 0.23, 11.67], [11.21, 6.88, 9.02], [9.2, 7.3, 0.31], [0.62, 1.94, 8.35], [9.67, 9.93, 11.61], [12.74, 2.35, 2.21], [12.91, 9.46, 0.83], [5.42, 7.91, 3.17], [13.87, 5.5, 8.81], [1.71, 3.34, 4.79], [2.37, 7.88, 7.9], [5.63, 1.23, 11.66], [11.14, 0.84, 8.11], [12.14, 5.37, 3.19], [2.68, 4.76, 1.09], [1.0, 13.48, 11.76], [4.21, 2.42, 3.35], [4.82, 3.58, 10.15], [6.35, 1.81, 0.56], [6.98, 6.54, 8.27], [2.05, 6.07, 11.83], [1.96, 8.82, 0.25], [13.6, 6.18, 5.64], [5.27, 5.36, 6.25], [13.61, 14.81, 9.42], [10.05, 12.58, 6.9], [10.22, 4.08, 5.03]], "Te": [[3.7, 10.98, 1.51], [9.66, 2.12, 2.52], [10.57, 7.84, 2.95], [0.95, 2.59, 2.12], [3.64, 14.56, 3.38], [12.29, 8.04, 12.27], [7.1, 5.4, 0.59], [2.77, 12.21, 6.33], [10.99, 12.76, 10.64], [10.91, 0.39, 14.2], [7.79, 2.57, 12.99], [6.92, 11.17, 11.53], [0.6, 6.15, 14.34], [5.73, 9.23, 6.06], [0.14, 7.97, 9.7], [2.73, 6.17, 3.53], [0.32, 11.76, 3.35], [2.9, 0.53, 9.35], [2.78, 9.29, 12.33], [14.31, 12.33, 8.05], [9.38, 10.11, 8.21], [0.84, 0.78, 5.77], [2.24, 5.08, 7.92], [4.84, 7.86, 9.69], [12.39, 2.71, 6.37], [7.53, 9.52, 1.84], [14.77, 7.88, 2.37], [3.68, 12.94, 12.36], [3.82, 1.94, 14.11], [5.39, 8.46, 13.44], [6.47, 13.87, 0.13], [4.65, 5.15, 12.53], [13.1, 14.75, 3.52], [2.97, 11.19, 8.93], [9.96, 11.06, 14.28], [9.22, 11.41, 4.39], [8.39, 7.3, 12.06], [1.04, 3.3, 11.73], [14.79, 10.7, 12.14], [10.64, 4.7, 14.75], [0.26, 14.48, 14.32], [7.41, 0.49, 9.38]]}}, "density": {"method": "The volume that VASP's r²SCAN+rVV10 gave after the learned potential's quench.", "known_error": "It was about 4% under the measured density in 32 chalcogenide glasses and films.", "g_per_cm3": 5.82}, "thermal_conductivity": {"method": "Calculated by the harmonic theory of Allen and Feldman, in r²SCAN+rVV10 without spin, by our plane-wave PAW DFT code. That relaxed the cell's atoms again at its volume, to 0.003 eV/Å, and found its force constants by perturbation theory, at 300 eV and Γ. They were interpolated to 4×4×4 wavevectors. The long-ranged forces of the Born charges are left out in this cell, and the levels there are smeared by 0.05 eV. A mode's diffusivity sums its couplings to the others by the heat flux, and we gave that sum's delta function a Gaussian's standard deviation of 0.29 meV, which is four spacings of the lower half of the modes. The modes have Bose–Einstein statistics, and the structure is frozen at every temperature. Anharmonicity, the long free paths of sound waves, any electrons' heat and a film's interfaces are left out.", "known_error": "It usually reads low, and it failed its check on changes. For about 35 chalcogenide glasses and films at room temperature, it gave a median of about 0.75 of the measured value, and 0.6 to 1.15 for eight in ten. Most bulk selenides read about 0.7, as did Ge₂Sb₂Te₅, the best-measured film, while one laboratory's films and two Te-rich glasses mostly read high. It followed the changes among bulk Ge–Ga–Se glasses, but among like tellurides it did worse than assuming none. Other temperatures are unchecked, and many such glasses soften or crystallise below 600 K.", "cautions": ["Some of these results are doubtful; see the notes after them."], "at_300_k_w_per_m_k": 0.153, "along_x_y_and_z_at_300_k_w_per_m_k": [0.142, 0.156, 0.162], "by_temperature_w_per_m_k": {"100 K": 0.144, "150 K": 0.15, "200 K": 0.152, "250 K": 0.153, "300 K": 0.153, "400 K": 0.154, "500 K": 0.154, "600 K": 0.154}, "notes_on_the_results": {"cautions": ["In this cell, some interpolated modes away from Γ are imaginary, and are left out.", "Its response to a field was very uneven, or off by over 10% by the program's estimate, so it was run again without the field."]}}, "notes_on_the_results": {"remarks": ["3 of the 6 melts showed Bragg peaks at first, and ended amorphous only when cooled again, faster."]}, "run_times": ["r²SCAN+rVV10 relaxation, perturbation theory with a field and Allen–Feldman sums in our DFT code (100 atoms): 3,366 s on 16 vCPUs (AMD EPYC).", "r²SCAN+rVV10 relaxation, perturbation theory and Allen–Feldman sums in our DFT code (100 atoms): 2,975 s on 16 vCPUs (AMD EPYC)."]}